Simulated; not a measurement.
{"formula": "Cd2TeSe", "space_group": "P3m1", "property": "relaxed structure and formation energy", "method": {"name": "r²SCAN+rVV10", "program": "dft", "known_error": "On compounds with a large volume per atom in our tests, it missed measured formation enthalpies by 0.06 eV per atom and volumes by 1.7% on average. Its competing phases and elements may have used any of our builds. Put on one zero, their energies agreed within 0.13 meV per atom in nine of ten, but about one magnetic run in fifty ended in another state."}, "notes": ["A learned potential took the relaxation's first steps, and DFT finished it. No distortion of lower symmetry was looked for, except any that an order of spins or orbitals brings, so the crystal may be unstable against one.", "The values with spin–orbit coupling rest on a further run, with no atom moved. All the others leave it out.", "The hull is built from a list of measured and predicted phases of these elements, in the same method. Most of those were relaxed by a learned potential and then loosely by DFT, which in a few left the potential's cell as it was.", "A label such as Cd1 counts that element's sites, in the structure's order.", "The formation energy is relative to hcp Cd, trigonal Te and trigonal Se.", "The relaxed crystal is itself among the listed phases, one from the Materials Project.", "Without spin–orbit coupling, a narrow gap in r²SCAN+rVV10 of a compound of Sb, Te, Hg or Tl can be too wide as well as too narrow.", "With spin–orbit coupling a gap in r²SCAN+rVV10 is usually too narrow, so it needn't be nearer the real one than the gap without."], "caution": "Some of these results are doubtful; see the notes after them.", "structure": {"cell": {"a": 4.459, "c": 7.303}, "sites": [["Cd", "1a", 0, 0, 0], ["Cd", "1b", "1/3", "2/3", 0.4678], ["Te", "1a", 0, 0, 0.613], ["Se", "1b", "1/3", "2/3", 0.1059]], "relaxed_in": "r²SCAN+rVV10", "before_relaxation": {"source": "a calculated one from the Materials Project", "space_group": "P3m1", "cell": {"a": 4.491, "c": 7.341}, "sites": [["Cd", "1a", 0, 0, 0], ["Cd", "1b", "1/3", "2/3", 0.4686], ["Te", "1a", 0, 0, 0.6128], ["Se", "1b", "1/3", "2/3", 0.1062]]}}, "values": {"formation_energy_eV_per_atom": -0.601, "energy_above_hull_meV_per_atom": 21, "cohesive_energy_eV_per_atom": 2.57, "band_gap_eV": 0.64, "gap_is_direct": true, "least_direct_gap_eV": 0.64, "density_g_per_cm3": 5.7, "volume_Å3_per_atom": 31.44, "magnetic_order": "none", "formation_energy_with_spin_orbit_eV_per_atom": -0.596, "band_gap_with_spin_orbit_eV": 0.39, "least_direct_gap_with_spin_orbit_eV": 0.39, "dimensions_of_bonding": 3, "is_polar": true, "nearest_neighbours_Å": {"Cd–Se": 2.64, "Cd–Te": 2.78}, "neighbours": {"Cd1": "3 Se at 2.69 Å and 1 Te at 2.83 Å [CdSe₃Te tetrahedron]", "Cd2": "1 Se at 2.64 Å and 3 Te at 2.78 Å [CdSeTe₃ tetrahedron]", "Te": "4 Cd (3 at 2.78 and 1 at 2.83 Å)", "Se": "4 Cd (1 at 2.64 and 3 at 2.69 Å)"}, "lowest_mixture_of_other_formulas": [{"formula": "CdSe", "space_group": "P6_3mc", "share_of_atoms": 0.5, "formation_energy_eV_per_atom": -0.726, "structure_is_from": "the Materials Project"}, {"formula": "CdTe", "space_group": "F-43m", "share_of_atoms": 0.5, "formation_energy_eV_per_atom": -0.517, "structure_is_from": "the Materials Project"}], "energy_above_that_mixture_meV_per_atom": 21}, "notes_on_the_results": {"notes": ["With a gap as narrow as this crystal's, r²SCAN+rVV10 can put the wrong valley lowest, as it does in Ge.", "Through its 1 Te and 3 Se, Cd1 shares corners with 12 Cd (Cd–Se/Te–Cd 107 to 112°). Through its 3 Te and 1 Se, Cd2 shares corners with 12 Cd (Cd–Se/Te–Cd 106 to 112°).", "Another structure of this formula, one from the Materials Project in space group P-4m2, lies 6 meV per atom below the crystal. That structure has a formation energy of −0.607 eV per atom and 31.4 Å³ per atom, and is listed with 4 atoms in its primitive cell. On its own mesh of k-points, that structure's gap is 0.9 eV in r²SCAN+rVV10 (a full calculation, which looks between those k-points, may find it up to 1 eV narrower, or closed).", "No moments survive from a start with parallel spins.", "The band gap is direct, at Γ."]}, "run_times": {"relaxation_and_ground_state": ["The learned potential PET-MAD, first guess at the structure, which DFT may not use (4 atoms): 8 s on 4 vCPUs (AMD EPYC).", "r²SCAN+rVV10 single point, 4 runs (4 atoms): from 6 s (375 k-points) to 10 s (144 k-points) on 4 vCPUs (AMD EPYC), summing to 34 s.", "r²SCAN+rVV10 relaxation (4 atoms, 196 k-points, 5 steps): 15 s on 4 vCPUs (AMD EPYC).", "r²SCAN+rVV10 single point with band energies, 2 runs (4 atoms, 240 k-points): 5 s (bands at 3 k-points) and 11 s (bands at 139 k-points) on 4 vCPUs (AMD EPYC).", "r²SCAN+rVV10+SOC single point with band energies (4 atoms, 144 k-points, bands at 7 k-points): 19 s on 4 vCPUs (AMD EPYC).", "r²SCAN+rVV10+SOC single point with band energies (4 atoms, 144 k-points, with a search for the band edges over many further k-points): 7 s on 16 vCPUs (AMD EPYC).", "Together these used 8.0 vCPU-minutes."]}}